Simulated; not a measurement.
{"formula": "KAlH4", "space_group": "Pnma", "property": "infrared spectrum", "method": {"name": "r²SCAN, from the harmonic vibrations at Γ and the Born charges", "program": "dft", "known_error": "In our tests of r²SCAN on 200 measured infrared and Raman lines of 41 crystals, half of the frequencies were within 1.6% and nine in ten within 7%, soft ones worst, but no intensity was compared with a measurement."}, "notes": ["By symmetry, the optical modes are 11Ag + 7B1g + 11B2g + 7B3g, seen in Raman spectra alone; 10B1u + 6B2u + 10B3u, seen in infrared spectra alone; and 7Au, seen in neither.", "Only a few kinds of bond are examined in naming a mode's motion, so it may also stretch others.", "The lines are at their harmonic, transverse frequencies. Stability away from Γ wasn't calculated. Intensities are areas, averaged over directions and for a mole of the formula as it's written. A relative one has the largest as 100, and is null where symmetry forbids the line. Brackets give the direction of the field that is absorbed. Only the main shares of the kinetic energy are given.", "The remaining notes are on the crystal's structure and ground state.", "The gap in r²SCAN is typically 20 to 30% too narrow, by our tests."], "caution": "Some of these results are doubtful; see the notes after them.", "values": {"infrared_active_lines": 26, "strongest_line_cm-1": 697, "its_intensity_km_per_mol": 913, "total_intensity_km_per_mol": 5115, "highest_polar_longitudinal_frequency_cm-1": 1849, "lines": [{"frequency_cm-1": 54, "symmetry": "B1g", "relative_intensity": null, "raman_active": true, "kinetic_energy": "K 76%, Al 21%"}, {"frequency_cm-1": 59, "symmetry": "B3g", "relative_intensity": null, "raman_active": true, "kinetic_energy": "K 85%"}, {"frequency_cm-1": 67, "symmetry": "Ag", "relative_intensity": null, "raman_active": true, "kinetic_energy": "K 78%, Al 20%"}, {"frequency_cm-1": 74, "symmetry": "Au", "relative_intensity": null, "raman_active": false, "kinetic_energy": "K 94%"}, {"frequency_cm-1": 78, "symmetry": "B2g", "relative_intensity": null, "raman_active": true, "kinetic_energy": "K 75%, Al 23%"}, {"frequency_cm-1": 82, "symmetry": "B3u (∥ a)", "relative_intensity": 0, "raman_active": false, "kinetic_energy": "K 90%"}, {"frequency_cm-1": 83, "symmetry": "Ag", "relative_intensity": null, "raman_active": true, "kinetic_energy": "K 75%, Al 19%"}, {"frequency_cm-1": 100, "symmetry": "B1u (∥ c)", "relative_intensity": 4, "raman_active": false, "kinetic_energy": "Al 57%, K 27%, H 16%", "motion": "shifts AlH₄ groups"}, {"frequency_cm-1": 102, "symmetry": "B2u (∥ b)", "relative_intensity": 12, "raman_active": false, "kinetic_energy": "Al 42%, K 41%, H 17%"}, {"frequency_cm-1": 107, "symmetry": "B3u (∥ a)", "relative_intensity": 3, "raman_active": false, "kinetic_energy": "Al 68%, H 20%", "motion": "shifts AlH₄ groups"}, {"frequency_cm-1": 108, "symmetry": "Au", "relative_intensity": null, "raman_active": false, "kinetic_energy": "Al 81%, H 16%", "motion": "shifts AlH₄ groups"}, {"frequency_cm-1": 113, "symmetry": "B1u (∥ c)", "relative_intensity": 1, "raman_active": false, "kinetic_energy": "K 88%"}, {"frequency_cm-1": 121, "symmetry": "B3g", "relative_intensity": null, "raman_active": true, "kinetic_energy": "Al 77%", "motion": "shifts AlH₄ groups"}, {"frequency_cm-1": 125, "symmetry": "B2g", "relative_intensity": null, "raman_active": true, "kinetic_energy": "Al 73%, K 17%", "motion": "shifts AlH₄ groups"}, {"frequency_cm-1": 133, "symmetry": "B1g", "relative_intensity": null, "raman_active": true, "kinetic_energy": "Al 66%, K 21%", "motion": "shifts AlH₄ groups"}, {"frequency_cm-1": 135, "symmetry": "Ag", "relative_intensity": null, "raman_active": true, "kinetic_energy": "Al 49%, K 37%", "motion": "shifts AlH₄ groups"}, {"frequency_cm-1": 137, "symmetry": "B2g", "relative_intensity": null, "raman_active": true, "kinetic_energy": "K 84%"}, {"frequency_cm-1": 142, "symmetry": "B1u (∥ c)", "relative_intensity": 3, "raman_active": false, "kinetic_energy": "Al 66%, K 26%", "motion": "shifts AlH₄ groups"}, {"frequency_cm-1": 143, "symmetry": "B3u (∥ a)", "relative_intensity": 4, "raman_active": false, "kinetic_energy": "Al 57%, K 33%", "motion": "shifts AlH₄ groups"}, {"frequency_cm-1": 149, "symmetry": "Ag", "relative_intensity": null, "raman_active": true, "kinetic_energy": "Al 83%", "motion": "shifts AlH₄ groups"}, {"frequency_cm-1": 156, "symmetry": "B2g", "relative_intensity": null, "raman_active": true, "kinetic_energy": "Al 67%, K 25%", "motion": "shifts AlH₄ groups"}, {"frequency_cm-1": 250, "symmetry": "B3g", "relative_intensity": null, "raman_active": true, "kinetic_energy": "H 91%", "motion": "turns AlH₄ groups"}, {"frequency_cm-1": 261, "symmetry": "B1g", "relative_intensity": null, "raman_active": true, "kinetic_energy": "H 96%", "motion": "turns AlH₄ groups"}, {"frequency_cm-1": 271, "symmetry": "Au", "relative_intensity": null, "raman_active": false, "kinetic_energy": "H 97%", "motion": "turns AlH₄ groups"}, {"frequency_cm-1": 272, "symmetry": "B3u (∥ a)", "relative_intensity": 0, "raman_active": false, "kinetic_energy": "H 82%", "motion": "turns AlH₄ groups"}, {"frequency_cm-1": 277, "symmetry": "B2u (∥ b)", "relative_intensity": 0, "raman_active": false, "kinetic_energy": "H 92%", "motion": "turns AlH₄ groups"}, {"frequency_cm-1": 281, "symmetry": "Ag", "relative_intensity": null, "raman_active": true, "kinetic_energy": "H 89%", "motion": "turns AlH₄ groups"}, {"frequency_cm-1": 318, "symmetry": "Au", "relative_intensity": null, "raman_active": false, "kinetic_energy": "H 98%", "motion": "turns AlH₄ groups"}, {"frequency_cm-1": 319, "symmetry": "B3g", "relative_intensity": null, "raman_active": true, "kinetic_energy": "H 100%", "motion": "turns AlH₄ groups"}, {"frequency_cm-1": 329, "symmetry": "B1u (∥ c)", "relative_intensity": 0, "raman_active": false, "kinetic_energy": "H 91%", "motion": "turns AlH₄ groups"}, {"frequency_cm-1": 333, "symmetry": "B2g", "relative_intensity": null, "raman_active": true, "kinetic_energy": "H 98%", "motion": "turns AlH₄ groups"}, {"frequency_cm-1": 343, "symmetry": "B1g", "relative_intensity": null, "raman_active": true, "kinetic_energy": "H 99%", "motion": "turns AlH₄ groups"}, {"frequency_cm-1": 375, "symmetry": "B2u (∥ b)", "relative_intensity": 0, "raman_active": false, "kinetic_energy": "H 99%", "motion": "turns AlH₄ groups"}, {"frequency_cm-1": 695, "symmetry": "Au", "relative_intensity": null, "raman_active": false, "kinetic_energy": "H 91%", "motion": "bends AlH₄ groups"}, {"frequency_cm-1": 697, "symmetry": "B2u (∥ b)", "relative_intensity": 100, "raman_active": false, "kinetic_energy": "H 90%", "motion": "bends AlH₄ groups"}, {"frequency_cm-1": 720, "symmetry": "B1u (∥ c)", "relative_intensity": 86, "raman_active": false, "kinetic_energy": "H 92%", "motion": "bends AlH₄ groups"}, {"frequency_cm-1": 751, "symmetry": "B2g", "relative_intensity": null, "raman_active": true, "kinetic_energy": "H 98%", "motion": "bends AlH₄ groups"}, {"frequency_cm-1": 758, "symmetry": "B3u (∥ a)", "relative_intensity": 4, "raman_active": false, "kinetic_energy": "H 92%", "motion": "bends AlH₄ groups"}, {"frequency_cm-1": 761, "symmetry": "Ag", "relative_intensity": null, "raman_active": true, "kinetic_energy": "H 96%", "motion": "bends AlH₄ groups"}, {"frequency_cm-1": 771, "symmetry": "B3g", "relative_intensity": null, "raman_active": true, "kinetic_energy": "H 92%", "motion": "bends AlH₄ groups"}, {"frequency_cm-1": 781, "symmetry": "B3u (∥ a)", "relative_intensity": 96, "raman_active": false, "kinetic_energy": "H 92%", "motion": "bends AlH₄ groups"}, {"frequency_cm-1": 783, "symmetry": "B1g", "relative_intensity": null, "raman_active": true, "kinetic_energy": "H 93%", "motion": "bends AlH₄ groups"}, {"frequency_cm-1": 800, "symmetry": "Ag", "relative_intensity": null, "raman_active": true, "kinetic_energy": "H 96%", "motion": "bends AlH₄ groups"}, {"frequency_cm-1": 802, "symmetry": "B3g", "relative_intensity": null, "raman_active": true, "kinetic_energy": "H 100%", "motion": "bends AlH₄ groups"}, {"frequency_cm-1": 803, "symmetry": "B1u (∥ c)", "relative_intensity": 11, "raman_active": false, "kinetic_energy": "H 99%", "motion": "bends AlH₄ groups"}, {"frequency_cm-1": 804, "symmetry": "B2u (∥ b)", "relative_intensity": 2, "raman_active": false, "kinetic_energy": "H 100%", "motion": "bends AlH₄ groups"}, {"frequency_cm-1": 804, "symmetry": "B1g", "relative_intensity": null, "raman_active": true, "kinetic_energy": "H 99%", "motion": "bends AlH₄ groups"}, {"frequency_cm-1": 816, "symmetry": "B3u (∥ a)", "relative_intensity": 2, "raman_active": false, "kinetic_energy": "H 100%", "motion": "bends AlH₄ groups"}, {"frequency_cm-1": 819, "symmetry": "Ag", "relative_intensity": null, "raman_active": true, "kinetic_energy": "H 95%", "motion": "bends AlH₄ groups"}, {"frequency_cm-1": 821, "symmetry": "Au", "relative_intensity": null, "raman_active": false, "kinetic_energy": "H 100%", "motion": "bends AlH₄ groups"}, {"frequency_cm-1": 843, "symmetry": "B2g", "relative_intensity": null, "raman_active": true, "kinetic_energy": "H 96%", "motion": "bends AlH₄ groups"}, {"frequency_cm-1": 864, "symmetry": "B2g", "relative_intensity": null, "raman_active": true, "kinetic_energy": "H 94%", "motion": "bends AlH₄ groups"}, {"frequency_cm-1": 890, "symmetry": "B1u (∥ c)", "relative_intensity": 0, "raman_active": false, "kinetic_energy": "H 95%", "motion": "bends AlH₄ groups"}, {"frequency_cm-1": 1726, "symmetry": "B2u (∥ b)", "relative_intensity": 79, "raman_active": false, "kinetic_energy": "H 96%", "motion": "stretches Al–H antisymmetrically"}, {"frequency_cm-1": 1726, "symmetry": "Au", "relative_intensity": null, "raman_active": false, "kinetic_energy": "H 96%", "motion": "stretches Al–H antisymmetrically"}, {"frequency_cm-1": 1737, "symmetry": "B1u (∥ c)", "relative_intensity": 70, "raman_active": false, "kinetic_energy": "H 96%", "motion": "stretches Al–H antisymmetrically"}, {"frequency_cm-1": 1739, "symmetry": "B1g", "relative_intensity": null, "raman_active": true, "kinetic_energy": "H 96%", "motion": "stretches Al–H antisymmetrically"}, {"frequency_cm-1": 1739, "symmetry": "B3g", "relative_intensity": null, "raman_active": true, "kinetic_energy": "H 96%", "motion": "stretches Al–H antisymmetrically"}, {"frequency_cm-1": 1742, "symmetry": "Ag", "relative_intensity": null, "raman_active": true, "kinetic_energy": "H 96%", "motion": "stretches Al–H antisymmetrically"}, {"frequency_cm-1": 1763, "symmetry": "B3u (∥ a)", "relative_intensity": 1, "raman_active": false, "kinetic_energy": "H 97%", "motion": "stretches Al–H antisymmetrically"}, {"frequency_cm-1": 1775, "symmetry": "B3u (∥ a)", "relative_intensity": 62, "raman_active": false, "kinetic_energy": "H 97%", "motion": "stretches Al–H antisymmetrically"}, {"frequency_cm-1": 1776, "symmetry": "B2g", "relative_intensity": null, "raman_active": true, "kinetic_energy": "H 96%", "motion": "stretches Al–H antisymmetrically"}, {"frequency_cm-1": 1781, "symmetry": "Ag", "relative_intensity": null, "raman_active": true, "kinetic_energy": "H 97%", "motion": "stretches Al–H antisymmetrically"}, {"frequency_cm-1": 1782, "symmetry": "B2g", "relative_intensity": null, "raman_active": true, "kinetic_energy": "H 97%", "motion": "stretches Al–H antisymmetrically"}, {"frequency_cm-1": 1799, "symmetry": "B1u (∥ c)", "relative_intensity": 1, "raman_active": false, "kinetic_energy": "H 97%", "motion": "stretches Al–H"}, {"frequency_cm-1": 1827, "symmetry": "Ag", "relative_intensity": null, "raman_active": true, "kinetic_energy": "H 100%", "motion": "stretches Al–H symmetrically"}, {"frequency_cm-1": 1832, "symmetry": "B3u (∥ a)", "relative_intensity": 13, "raman_active": false, "kinetic_energy": "H 99%", "motion": "stretches Al–H"}, {"frequency_cm-1": 1833, "symmetry": "B2g", "relative_intensity": null, "raman_active": true, "kinetic_energy": "H 99%", "motion": "stretches Al–H"}, {"frequency_cm-1": 1845, "symmetry": "B1u (∥ c)", "relative_intensity": 5, "raman_active": false, "kinetic_energy": "H 99%", "motion": "stretches Al–H"}]}, "structure": {"cell": {"a": 8.788, "b": 5.701, "c": 7.268}, "sites": [["K", "4c", 0.1769, 0.25, 0.1636], ["Al", "4c", 0.0687, 0.25, 0.6811], ["H", "4c", 0.2129, 0.25, 0.5417], ["H", "4c", 0.4076, 0.25, 0.9272], ["H", "8d", 0.0802, 0.0198, 0.8127]], "relaxed_in": "r²SCAN", "starting_structure": "a calculated one from the Materials Project"}, "ground_state": {"method": "r²SCAN", "program": "dft", "energy_above_hull_meV_per_atom": 0, "magnetic_order": "none"}, "notes_on_the_results": {"notes": ["The second strongest line, at 781 cm⁻¹, is 96% as strong as the strongest, so a small error could make them change places.", "The Born charges, as means over directions and each element's atoms, are 1.13 for K, 1.41 for Al and −0.64 for H."]}, "run_times": {"this_property": ["r²SCAN DFPT Γ-point phonons, permittivity and Born charges with their ground state (24 atoms, 24 k-points, further k-points of its own for the field's response): 24 s on 16 vCPUs (Intel Xeon)."]}}